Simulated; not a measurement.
{"property": "adsorption energy", "adsorbate": "HexSH", "adsorbate_name": "hexanethiol", "adsorbate_formula": "C6H14S", "surface": "Ru(0001), with a full layer of H in fcc hollows", "series": ["Adsorption of H2S and the thiols, RSH, on Ru(0001), with a full layer of H in fcc hollows, changing the group R", "Adsorption of HexSH on Ru(0001), changing how the surface is ended"], "definition": "The energy of the slab with one adsorbate, less those of the relaxed clean slab and the free adsorbate, so that a negative one means binding. It has no zero-point, thermal or spin–orbit term.", "method": "Plane-wave PAW DFT, with a dipole correction and Gaussian smearing of 0.2 eV, extrapolated to none. r²SCAN+rVV10 relaxed the slabs at a cutoff of 570 eV with a shifted 2×2 mesh, and their energies are single points with a shifted 3×3 mesh. rev-vdW-DF2 and vdW-DF2 each relaxed the lowest structure and its references again, with no search of its own (so a looser form may be lower in it) and with the slab scaled to its own lattice, at 510 eV (570 for vdW-DF2). The free adsorbate is in a box, at Γ with 0.01 eV of smearing, relaxed from a conformer that the learned potential OrbMol chose. The DFT code's cutoffs are the middle of a smooth edge, and its single points have its search for lower electronic states. The slab's runs have no spin.", "slab": "The slab was cut from the bulk crystal, with 4 atomic layers. The lowest 2 are held at the bulk's places. Its cell has 64 Ru and 16 H, and one adsorbate on one side, which is 0.99 per nm².", "search": "The learned potential PET-MAD with D3 and another learned potential proposed poses from 240 starts and 48 further moves. DFT took a few steps in 10 trials, and went on to relax 4. The search was for the whole molecule, and didn't look for its reactions, whose products may lie much lower. Starts were put in contact, so a barrier may lie between the gas and a structure here.", "known_errors": "This sort of face wasn't checked against measurements. On others r²SCAN+rVV10 mostly bound small adsorbates too strongly, with mean errors of 23% for atoms, radicals and CO on bare metals, 31% for other molecules there and 41% on bare conducting compounds. Against the RPA on its own structures, on Cu, Ru, Mo and TiN, r²SCAN+rVV10 bound molecules more strongly by 0.42 eV on average (44%, in 38 cases), and atoms and radicals by 0.45 eV (12%, in 17). rev-vdW-DF2 did so by 21% and 13%. In 70 random cases, two searches that were at least as thorough as this one differed by over 0.05 eV in five (by up to 1.2 eV, or about 50%), and in a sixth only one of them found a minimum with the molecule whole. So a lower structure is missed in a few per cent or more. In 25 cases, 1.3 to 2 times the area moved the energy by 0.02 eV on average (1%), and 0.19 at most. On ten metallic faces two more held layers moved CO's and O's energies by 0.06 eV on average (2%), and by 0.13 at most.", "notes": ["Relaxed again without the slab, the molecule ended 0.02 eV below its first form in r²SCAN+rVV10, and the energies count from that lower one, which needn't be the lower in the other functionals."], "adsorption_energy_eV": {"r²SCAN+rVV10": -0.8, "rev-vdW-DF2": -0.7, "vdW-DF2": -0.68}, "agreement": "The 3 functionals agree on the sign. They span 0.12 eV, or 15% of r²SCAN+rVV10's value.", "log10_of_the_desorption_rate_per_s": {"about": "Only an estimate, which takes the binding energy for the barrier. Its prefactor of 1e16 per second is assumed, and could be off by two or three powers of ten. Each 0.1 eV of error in the energy is about another, and r²SCAN+rVV10 mostly binds too strongly, so the true rate is probably higher, and may lie outside the range. A reaction may come first.", "150 °C": {"r²SCAN+rVV10": 6, "range_over_the_functionals": [6, 8]}, "300 °C": {"r²SCAN+rVV10": 9, "range_over_the_functionals": [9, 10]}}, "in_r²SCAN+rVV10": {"geometry": {"about": "A bond here is a distance within 0.4 Å of the sum of two covalent radii, or 0.3 Å with H.", "binding": "No atom of it is within bonding distance of the surface, and it has no ordinary hydrogen bond.", "pair_that_comes_nearest_to_a_bond_ang": {"adsorbate S to surface Ru": 3.82}, "height_of_its_lowest_S_over_the_outermost_Ru_ang": 3.76, "largest_move_in_the_slab_but_for_H_ang": {"Ru": 0.01}, "shortest_distance_to_its_periodic_images_ang": 2.61}, "parts_of_the_energy_eV": {"straining_the_slab": 0.0, "straining_the_adsorbate": 0.01, "between_its_periodic_images_without_the_slab": -0.04, "joining_the_two_in_those_shapes": -0.77}, "rVV10's_term_within_the_whole_eV": -0.6, "bader_charges_e": {"net_on_the_adsorbate's_atoms": -0.01}, "dipole_of_the_free_adsorbate_debye": 1.94, "work_function_clean_and_covered_eV": [5.08, 4.66], "d_band_centre_of_the_clean_site_from_the_fermi_level_eV": {"Ru": -1.82}, "other_relaxed_structures": [{"binding": "No atom of it is within bonding distance of the surface, and it has no ordinary hydrogen bond.", "energy_from_the_same_zero_eV": -0.75}, {"binding": "Its S is bonded to 1 Ru of the surface.", "closest_bonds": ["adsorbate S (which had bonds to 1 C and 1 H) to surface Ru (which had 3 H among its neighbours), 2.69 Å"], "energy_from_the_same_zero_eV": -0.71}], "structure": {"about": "In Å, from the slab's nearest atom, with z along the outward normal.", "cell_ang": [[10.788, 0.0, 0.0], [-5.394, 9.343, 0.0], [0.0, 0.0, 31.0]], "adsorbate": ["C 0.30 5.55 2.97", "C -0.28 4.15 3.01", "C 0.80 3.08 3.08", "C 0.27 1.65 3.06", "C 1.39 0.62 2.99", "C 0.87 -0.81 2.97", "S 2.18 -2.06 2.73", "H -0.46 6.31 2.81", "H 1.03 5.65 2.16", "H 0.82 5.79 3.91", "H -0.89 3.98 2.11", "H -0.96 4.04 3.86", "H 1.49 3.21 2.23", "H 1.42 3.23 3.98", "H -0.39 1.53 2.19", "H -0.35 1.48 3.94", "H 2.07 0.75 3.84", "H 1.99 0.80 2.09", "H 0.31 -1.05 3.88", "H 0.20 -0.97 2.12", "H 2.92 -1.70 3.80"], "nearest_atoms_of_the_slab": ["H 0.00 0.00 0.00", "H 2.70 0.01 0.00", "H 0.00 4.67 0.00", "H 1.34 2.33 0.00", "H -1.36 2.33 0.00", "H 1.35 7.01 0.01", "H 1.32 -2.35 0.00", "H -2.70 4.67 0.01", "H 2.69 4.67 0.01", "H -1.35 -2.34 0.01", "H -1.33 6.99 0.01", "Ru 1.34 0.78 -1.03", "Ru -0.01 -1.56 -1.03", "Ru 1.34 5.45 -1.03", "H 4.04 2.33 0.01", "Ru -0.01 3.11 -1.03", "Ru -1.36 0.78 -1.03", "Ru 2.69 3.11 -1.03", "Ru -1.36 5.45 -1.03", "H -2.70 0.00 0.01", "Ru -2.71 3.12 -1.03", "Ru 4.04 0.78 -1.03", "Ru 2.69 -1.56 -1.02"]}}, "as_the_other_functionals_relaxed_it": {"rev-vdW-DF2": {"lattice_longer_by_percent": 0.5, "distance_from_its_S_to_Ru_ang": 3.87}, "vdW-DF2": {"lattice_longer_by_percent": 3.6, "distance_from_its_S_to_Ru_ang": 4.06}}, "orbital_levels_from_the_vacuum_eV": {"about": "An empty level within 1.2 eV of the vacuum is left out.", "r²SCAN+rVV10": {"free_adsorbate": {"highest_filled": -5.71}}}, "runs_below": "They are those on the slab with its adsorbate, and any that ran out of memory. The references' had like inputs, and are left out with their warnings. The first steps were stopped after six on purpose, which the DFT code can call a failure.", "run_times": ["run in the DFT code that needed more memory, 2 runs: 40 to 77 s each on 8 vCPUs (AMD EPYC).", "relaxations with a learned potential, and not DFT (101 atoms): 21 s on one shared H100.", "search for poses with the learned potential PET-MAD-S 1.6.0 and D3 (101 atoms): 1,254 s on 16 vCPUs (AMD EPYC).", "r²SCAN+rVV10 first steps from several poses in the DFT code, 3 runs (101 atoms): 1,021 to 1,112 s each on 8 vCPUs (AMD EPYC, Intel Xeon).", "r²SCAN+rVV10 relaxation, 4 runs (101 atoms): 139 to 848 s each on 8 vCPUs (AMD EPYC, Intel Xeon).", "r²SCAN+rVV10 single point, 3 runs (101 atoms): 364 to 622 s each on 8 vCPUs (AMD EPYC, Intel Xeon).", "rev-vdW-DF2 relaxation (101 atoms): 226 s on 8 vCPUs (AMD EPYC).", "rev-vdW-DF2 single point (101 atoms): 128 s on 8 vCPUs (AMD EPYC).", "vdW-DF2 relaxation (101 atoms): 1,205 s on 8 vCPUs (Intel Xeon).", "vdW-DF2 single point (101 atoms): 56 s on 16 vCPUs (AMD EPYC)."]}